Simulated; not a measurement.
{"formula": "C8H14ClGaN6S2", "space_group": "P-1", "property": "point defect", "of": {"defect": "C vacancy", "site": ["C", "2i", 0.4913, 0.7768, 0.0878]}, "method": {"name": "r²SCAN+rVV10 supercell at one k-point, searched from several starting structures in PBEsol, corrected for its size, and set against HSE06's band edges", "program": "VASP 6.6.1, with our DFT code for the band edges and the permittivity, and pydefect 0.10.1 for the correction"}, "notes": ["Only the nearest neighbours are listed, so longer bonds may be left out."], "caution": "Some of these results are doubtful; see the notes after them.", "structure": {"cell": {"a": 7.432, "b": 8.3, "c": 12.78, "alpha": 71.93, "beta": 87.4, "gamma": 63.33}, "sites": [["Ga", "2i", 0.0586, 0.1718, 0.1995], ["C", "2i", 0.0292, 0.8267, 0.2345], ["C", "2i", 0.0585, 0.3017, 0.7665], ["C", "2i", 0.2068, 0.7694, 0.3089], ["C", "2i", 0.2396, 0.7585, 0.9803], ["C", "2i", 0.237, 0.1644, 0.5373], ["C", "2i", 0.3285, 0.5693, 0.3809], ["C", "2i", 0.4687, 0.0165, 0.3213], ["C", "2i", 0.4913, 0.7768, 0.0878], ["N", "2i", 0.0433, 1.0002, 0.8347], ["N", "2i", 0.1962, 0.9326, 0.913], ["N", "2i", 0.2557, 0.9044, 0.3017], ["N", "2i", 0.3672, 0.9997, 0.6288], ["N", "2i", 0.3829, 0.6809, 0.0655], ["N", "2i", 0.4246, 0.8716, 0.357], ["H", "2i", 0.0151, 0.561, 0.2983], ["H", "2i", 0.0483, 0.325, 0.8468], ["H", "2i", 0.123, 0.1344, 0.509], ["H", "2i", 0.1629, 0.2917, 0.5626], ["H", "2i", 0.2199, 0.2324, 0.7572], ["H", "2i", 0.2653, 0.5416, 0.4598], ["H", "2i", 0.3238, 0.1934, 0.4693], ["H", "2i", 0.3288, 0.8921, 0.6574], ["H", "2i", 0.3307, 0.4693, 0.3414], ["H", "2i", 0.3847, 0.9179, 0.0907], ["H", "2i", 0.4176, 0.3101, 0.8326], ["H", "2i", 0.4258, 0.5439, 0.1117], ["H", "2i", 0.41, 0.2062, 0.9762], ["H", "2i", 0.4825, 0.543, 0.399], ["S", "2i", 0.1228, 0.6208, 0.97], ["S", "2i", 0.3332, 0.229, 0.2114], ["Cl", "2i", 0.1532, 0.7201, 0.6782]], "relaxed_in": "r²SCAN+rVV10", "starting_structure": "a measured one from the Crystallography Open Database"}, "values": {"stable_charges": null, "transition_levels": null, "formation_energy_with_fermi_level_at_valence_band_top_eV": null, "formation_energy_with_fermi_level_in_mid_gap_eV": null}, "ground_state": {"method": "r²SCAN+rVV10", "program": "our DFT code", "energy_above_hull_meV_per_atom": 221, "magnetic_order": "none"}, "notes_on_the_results": {"notes": ["Charges from +2 to −2 were calculated, in a supercell of 192 atoms whose images lie 13.2 Å apart. There, at one mean-value k-point, away from Γ, VASP relaxed 17 defect structures with PBEsol, and then, with r²SCAN+rVV10, the best at each charge that the defect held. A relaxation stops, often at its first step in the second functional, once it is predicted to gain under 4 meV more in the first or 8 meV in the second, and that gain is counted. One that runs out of steps may have up to 50 meV left. The size correction (after Kumagai and Oba) uses a static permittivity of 3.3 to 5.5 by axis. Of two sites it is on the one that is lowest at a charge of 0, by 0.01 eV in PBEsol. Its other charges were started only there, and on another site its levels may differ. Of the eight sites that C has, only three were calculated.", "The band edges are HSE06's, by our DFT code, 2.3 eV apart. Aligned by the mean electrostatic potential, HSE06's valence-band top lies 0.36 eV below r²SCAN+rVV10's, and its conduction-band bottom 0.30 eV above r²SCAN+rVV10's, whose gap is 1.61 eV with the supercell's settings. Unless it is said below, a deep level stays put while those edges move, so its depth changes by that edge's shift.", "The defect's levels aren't settled, since at a charge of −2 a run didn't finish or didn't settle.", "The study goes on without counting those runs of the defect, so none of the numbers below is settled. The states that are counted give no level in the gap.", "At a charge of 0, one H atom nearby moves 1.7 Å, and then has 1 H at 0.74 Å, while one other H atom moves 1.2 Å, and 4 atoms have between them formed 1 H–H bond of 0.74 Å and 1 H–N bond of 1.02 Å.", "Formation energy, not settled: 0.51 eV with the Fermi level in mid-gap (0.51 eV at the valence-band top and 0.51 eV at the conduction-band bottom), with a chemical potential, counted from the element at 0 K, of 0.00 eV for C, in equilibrium with elemental C and solid C₃H₆N₆. By these energies the crystal can't form from Cl₂, H₂ and N₂ at 1000 K and 1 bar (−1.20 eV for Cl, −0.71 eV for H and −1.03 eV for N), so, of the growths that its competing phases allow, the one that needs the least of those gases is taken, whether or not it is the best. These energies put the crystal 221 meV per atom above its competing phases of other formulas, so it is taken as level with them, which narrows the chemical potentials' range or fixes them.", "At a charge of −2 at least one starting structure didn't settle, or rearranged the whole cell, and is left out. It didn't settle on every site, so a lower one may have been missed.", "The remaining notes are on the crystal's structure and ground state.", "Its volume ends 5% smaller than in the measured structure from which it began. The calculation leaves out thermal and zero-point expansion.", "In our tests on crystals of molecules, so narrow a gap in r²SCAN+rVV10 was typically 25 to 40% narrower than HSE06's, which may itself be too narrow."], "on_the_method": {"known_error": "This sort of defect wasn't checked systematically, but donors' levels deeper than 0.1 eV were 0.4 eV from measured ones on average, and anion vacancies' 0.6 eV; formation energies were 0.5 eV off for Schottky and Frenkel pairs, nearly all in halides, and a like calculation of neutral oxygen vacancies was 0.8 eV off."}}, "run_times": {"this_property": ["Our DFT code, r²SCAN single point, 2 runs (64 atoms): 10 s (18 k-points) and 33 s (75 k-points) on 16 vCPUs (Intel Xeon).", "Our DFT code, r²SCAN single point with band energies, 3 runs (64 atoms): from 30 s (18 k-points, bands at 38 k-points) to 63 s (18 k-points, bands at 95 k-points) on 16 vCPUs (Intel Xeon), summing to 2.2 min.", "Our DFT code, HSE06 single point with band energies (64 atoms, 18 k-points, bands at 2 k-points): 6.1 min on 32 vCPUs (Intel Xeon).", "Our DFT code, r²SCAN DFPT Γ-point phonons, permittivity and Born charges with their ground state (64 atoms, 24 k-points, further k-points of its own for the field's response): 3.7 min on 16 vCPUs (AMD EPYC).", "pydefect, finite-size charge corrections, 16 runs: 2 to 3 s each on 4 vCPUs (AMD EPYC), summing to 38 s.", "Its runs, timed or not, include those on the perfect crystal, and any on an element, but not those behind its hull of competing phases."]}}